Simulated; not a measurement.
{"formula": "RhIrCu", "space_group": "P6_3mc", "property": "relaxed structure and formation energy", "method": {"name": "r²SCAN", "program": "dft", "known_error": "On alloys and other crystals with few anions or none in our tests, it missed measured formation enthalpies by 0.05 eV per atom and volumes by 1.5% on average. Its competing phases and elements may have used any of our builds. Put on one zero, their energies agreed within 0.13 meV per atom in nine of ten, but about one magnetic run in fifty ended in another state."}, "notes": ["A learned potential took the relaxation's first steps, and DFT finished it. No distortion of lower symmetry was looked for, except any that an order of spins or orbitals brings, so the crystal may be unstable against one.", "The values with spin–orbit coupling rest on a further run, with no atom moved. All the others leave it out.", "The hull is built from a list of measured and predicted phases of these elements, in the same method. Most of those were relaxed by a learned potential and then loosely by DFT, which in a few left the potential's cell as it was.", "In our tests the cohesive energies of 22 transition metals missed by 0.4 eV per atom on average, and a compound carries its elements' errors in proportion.", "The states at the Fermi level are averaged over about 0.1 eV.", "The formation energy is relative to fcc Rh, fcc Ir and fcc Cu.", "Our list of phases has no other structure of this formula, so none was compared."], "structure": {"cell": {"a": 2.679, "c": 12.877}, "sites": [["Rh", "2b", "1/3", "2/3", 0], ["Ir", "2a", 0, 0, 0.1694], ["Cu", "2b", "1/3", "2/3", 0.3357]], "relaxed_in": "r²SCAN", "before_relaxation": {"source": "a calculated one from the Alexandria database", "space_group": "P6_3mc", "cell": {"a": 2.709, "c": 13.007}, "sites": [["Rh", "2b", "1/3", "2/3", 0], ["Ir", "2a", 0, 0, 0.1689], ["Cu", "2b", "1/3", "2/3", 0.3349]]}}, "values": {"formation_energy_eV_per_atom": 0.063, "energy_above_hull_meV_per_atom": 81, "cohesive_energy_eV_per_atom": 5.42, "band_gap_eV": 0.0, "states_at_fermi_level_per_eV_per_atom": 0.83, "unenhanced_sommerfeld_coefficient_mJ_per_K2_per_mol_of_atoms": 1.95, "density_g_per_cm3": 14.88, "volume_Å3_per_atom": 13.34, "magnetic_order": "none", "formation_energy_with_spin_orbit_eV_per_atom": 0.054, "band_gap_with_spin_orbit_eV": 0.0, "states_at_fermi_level_with_spin_orbit_per_eV_per_atom": 0.85, "dimensions_of_bonding": 3, "is_polar": true, "nearest_neighbours_Å": {"Rh–Cu": 2.62, "Ir–Cu": 2.64}, "neighbours": {"Rh": "3 Cu at 2.62 Å, 3 Ir at 2.67 Å and 6 Rh at 2.68 Å [cuboctahedron]", "Ir": "3 Cu at 2.64 Å, 3 Rh at 2.67 Å and 6 Ir at 2.68 Å [anticuboctahedron]", "Cu": "3 Rh at 2.62 Å, 3 Ir at 2.64 Å and 6 Cu at 2.68 Å [cuboctahedron]"}, "lowest_mixture_of_other_formulas": [{"formula": "Rh4Ir5", "space_group": "I4/mmm", "share_of_atoms": 0.5, "formation_energy_eV_per_atom": -0.028, "structure_is_from": "OQMD"}, {"formula": "Cu", "share_of_atoms": 0.333}, {"formula": "Rh2Ir", "space_group": "Immm", "share_of_atoms": 0.167, "formation_energy_eV_per_atom": -0.025, "structure_is_from": "Alexandria"}], "energy_above_that_mixture_meV_per_atom": 81}, "notes_on_the_results": {"notes": ["No lower state came from starting with parallel or opposed spins."]}, "run_times": {"relaxation_and_ground_state": ["The learned potential PET-MAD, first guess at the structure, which DFT may not use (6 atoms): 21 s on 4 vCPUs (AMD EPYC).", "r²SCAN single point, 9 runs (6 atoms): from 9 s (588 k-points, light settings) to 23 s (507 k-points, spin-polarised, light settings) on 4 vCPUs (Intel Xeon), summing to 2.5 min.", "r²SCAN single point, 2 runs (spin-polarised, light settings): 9 s (12 atoms, 294 k-points) and 60 s (24 atoms, 144 k-points) on 16 vCPUs.", "r²SCAN relaxation, 2 runs (6 atoms): 28 s (1,296 k-points, 4 steps) and 31 s (588 k-points, 5 steps) on 4 vCPUs (Intel Xeon).", "r²SCAN single point with band energies (6 atoms, 675 k-points, bands at 197 k-points): 30 s on 4 vCPUs (Intel Xeon).", "r²SCAN single point with density of states (6 atoms, 363 k-points, 2,904-point k-mesh for the density of states): 25 s on 4 vCPUs (Intel Xeon).", "r²SCAN+SOC single point with density of states (6 atoms, 363 k-points, 2,904-point k-mesh for the density of states): 19 s on 16 vCPUs (Intel Xeon).", "Together these used 42 vCPU-minutes."]}}